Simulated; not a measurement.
{"property": "adsorption energy", "adsorbate": "CF3CH2OH", "adsorbate_name": "2,2,2-trifluoroethanol", "adsorbate_formula": "C2H3F3O", "surface": "bare Cu(111)", "series": ["Adsorption of water and the alcohols, ROH, on bare Cu(111), changing the group R", "Adsorption of CF3CH2OH on the metals, nitrides and oxides that meet in selective deposition, changing the surface"], "definition": "The energy of the slab with one adsorbate, less those of the relaxed clean slab and the free adsorbate, so that a negative one means binding. It has no zero-point, thermal or spin–orbit term.", "method": "Plane-wave PAW DFT, with a dipole correction and Gaussian smearing of 0.2 eV, extrapolated to none. r²SCAN+rVV10 relaxed the slabs at a cutoff of 570 eV with a shifted 2×2 mesh, and their energies are single points with a shifted 4×4 mesh. rev-vdW-DF2 and vdW-DF2 each relaxed the lowest structure and its references again, with no search of its own (so a looser form may be lower in it) and with the slab scaled to its own lattice, at 510 eV (570 for vdW-DF2). The free adsorbate is in a box, at Γ with 0.01 eV of smearing, relaxed from a conformer that the learned potential OrbMol chose. The DFT code's cutoffs are the middle of a smooth edge, and its single points have its search for lower electronic states. The slab's runs have no spin.", "slab": "The slab was cut from the bulk crystal, with 4 atomic layers. The lowest 2 are held at the bulk's places. Its cell has 64 Cu, and one adsorbate on one side, which is 1.14 per nm².", "search": "The learned potential PET-MAD with D3 and another learned potential proposed poses from 240 starts and 48 further moves. DFT took a few steps in 10 trials, and went on to relax 4. The search was for the whole molecule, and didn't look for its reactions, whose products may lie much lower. Starts were put in contact, so a barrier may lie between the gas and a structure here.", "known_errors": "Against 16 measured energies of NH₃ and small organic molecules on Cu, Ag, Au and Pt, r²SCAN+rVV10 failed our check. It missed them by 0.22 eV on average (31% of their mean), always binding too strongly, and changes between like cases by 0.22 eV (42%). The other methods' errors in the energies were 11% in rev-vdW-DF2, 34% in vdW-DF2 and 55% in RPBE (4 cases). None of those adsorbates had F. Against the RPA on its own structures, on Cu, Ru, Mo and TiN, r²SCAN+rVV10 bound molecules more strongly by 0.42 eV on average (44%, in 38 cases), and atoms and radicals by 0.45 eV (12%, in 17). rev-vdW-DF2 did so by 21% and 13%. In 70 random cases, two searches that were at least as thorough as this one differed by over 0.05 eV in five (by up to 1.2 eV, or about 50%), and in a sixth only one of them found a minimum with the molecule whole. So a lower structure is missed in a few per cent or more. In 25 cases, 1.3 to 2 times the area moved the energy by 0.02 eV on average (1%), and 0.19 at most. On ten metallic faces two more held layers moved CO's and O's energies by 0.06 eV on average (2%), and by 0.13 at most.", "adsorption_energy_eV": {"r²SCAN+rVV10": -0.5, "rev-vdW-DF2": -0.35, "vdW-DF2": -0.31}, "agreement": "The 3 functionals agree on the sign. They span 0.19 eV, or 38% of r²SCAN+rVV10's value.", "log10_of_the_desorption_rate_per_s": {"about": "Only an estimate, which takes the binding energy for the barrier. Its prefactor of 1e16 per second is assumed, and could be off by two or three powers of ten. Each 0.1 eV of error in the energy is about another, and r²SCAN+rVV10 mostly binds too strongly, so the true rate is probably higher, and may lie outside the range. A reaction may come first.", "150 °C": {"r²SCAN+rVV10": 10, "range_over_the_functionals": [10, 12]}, "300 °C": {"r²SCAN+rVV10": 12, "range_over_the_functionals": [12, 13]}}, "in_r²SCAN+rVV10": {"geometry": {"about": "A bond here is a distance within 0.4 Å of the sum of two covalent radii, or 0.3 Å with H.", "binding": "Its O is bonded to 1 Cu of the surface.", "bonds_to_the_surface": {"adsorbate O (which had bonds to 1 C and 1 H) to surface Cu": {"ang": [2.23], "bond_index_ICOBI": [0.09]}}, "height_of_its_lowest_O_over_the_outermost_Cu_ang": 2.31, "its_most_changed_bonds_free_and_adsorbed_ang": {"C–O": [[1.404, 1.417]]}, "angles_free_and_adsorbed_deg": {"at its bonded O": [[108.3], [110.7]]}, "largest_move_in_the_slab_but_for_H_ang": {"Cu": 0.08}, "shortest_distance_to_its_periodic_images_ang": 7.03}, "parts_of_the_energy_eV": {"straining_the_slab": 0.03, "straining_the_adsorbate": 0.01, "joining_the_two_in_those_shapes": -0.54}, "rVV10's_term_within_the_whole_eV": -0.28, "bader_charges_e": {"net_on_the_adsorbate's_atoms": -0.03, "at_its_closest_bonds_before_and_after": {"adsorbate O (which had bonds to 1 C and 1 H)": [-1.11, -1.15], "surface Cu": [-0.03, 0.14]}}, "dipole_of_the_free_adsorbate_debye": 1.73, "work_function_clean_and_covered_eV": [4.93, 4.29], "d_band_centre_of_the_clean_site_from_the_fermi_level_eV": {"Cu": -2.6}, "other_relaxed_structures": [{"binding": "No atom of it is within bonding distance of the surface, and it has no ordinary hydrogen bond.", "energy_from_the_same_zero_eV": -0.41}], "structure": {"about": "In Å, from the slab's nearest atom, with z along the outward normal.", "cell_ang": [[10.07, 0.0, 0.0], [-5.035, 8.721, 0.0], [0.0, 0.0, 27.0]], "adsorbate": ["O -0.07 -0.12 2.23", "C -0.49 0.85 3.18", "C 0.69 1.56 3.80", "F 0.28 2.40 4.75", "F 1.53 0.66 4.37", "F 1.41 2.25 2.91", "H 0.50 -0.78 2.64", "H -1.08 0.39 3.98", "H -1.10 1.58 2.64"], "nearest_atoms_of_the_slab": ["Cu 0.00 0.00 0.00", "Cu -1.27 2.20 -0.10", "Cu 1.26 2.19 -0.09", "Cu 1.27 -2.20 -0.10", "Cu -1.27 -2.19 -0.09", "Cu -2.54 0.00 -0.10", "Cu 2.53 -0.01 -0.09", "Cu 3.78 2.18 -0.08", "Cu 2.52 4.36 -0.08", "Cu -3.78 2.18 -0.08"]}}, "as_the_other_functionals_relaxed_it": {"rev-vdW-DF2": {"lattice_longer_by_percent": 1.3, "bond_from_its_O_to_Cu_ang": 2.32}, "vdW-DF2": {"lattice_longer_by_percent": 5.4, "binding": "Its O is near enough to the surface's Cu for a long or partial bond.", "distance_from_its_O_to_Cu_ang": 2.61}}, "orbital_levels_from_the_vacuum_eV": {"about": "An empty level within 1.2 eV of the vacuum is left out.", "r²SCAN+rVV10": {"free_adsorbate": {"highest_filled": -7.51}}}, "runs_below": "They are those on the slab with its adsorbate, and any that ran out of memory. The references' had like inputs, and are left out with their warnings. The first steps were stopped after six on purpose, which the DFT code can call a failure.", "run_times": ["relaxations with a learned potential, and not DFT (73 atoms): 31 s on one shared H100.", "search for poses with the learned potential PET-MAD-S 1.6.0 and D3 (73 atoms): 1,349 s on 16 vCPUs (AMD EPYC).", "r²SCAN+rVV10 first steps from several poses in the DFT code, 3 runs (73 atoms): 571 to 1,199 s each on 8 vCPUs (AMD EPYC).", "r²SCAN+rVV10 relaxation, 4 runs (73 atoms): 97 to 897 s each on 8 vCPUs (AMD EPYC).", "r²SCAN+rVV10 single point, 3 runs (73 atoms): 197 to 781 s each on 16 vCPUs (AMD EPYC, Intel Xeon).", "rev-vdW-DF2 relaxation (73 atoms): 367 s on 8 vCPUs (AMD EPYC).", "rev-vdW-DF2 single point (73 atoms): 100 s on 16 vCPUs (AMD EPYC).", "vdW-DF2 relaxation (73 atoms): 786 s on 8 vCPUs (AMD EPYC).", "vdW-DF2 single point (73 atoms): 121 s on 16 vCPUs (AMD EPYC)."]}